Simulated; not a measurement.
{"property": "binding of a point defect to a dislocation", "host": "AlAs", "host_structure": "zinc-blende", "dislocation": "perfect 60° dislocation", "burgers_vector": "1/2⟨110⟩, 4.02 Å long", "line": "⟨110⟩", "glide_plane": "{111}", "core": "Al core", "form": "glide set, with a 5/7 ring and a single period (rings as seen along the line)", "defect": "Cu in place of Al", "series": ["Substitutes for Al, and its vacancy, at the perfect 60° dislocation (Al core) in AlAs, by defect", "Cu in place of Al at the dislocations of AlAs, by dislocation"], "definition": "The defect's energy in the perfect crystal less that at its best place found at the core, each over the same cell without it, so that a positive value means attraction. The defect is defined by the atoms added and removed, and may take any shape. The main value has the Fermi level at the middle of each method's own gap, and on each side the charge that HSE06 makes stable there, among those found. The cores' own bands keep their filling.", "cell": "A periodic cell of 576 atoms, 16.1 Å long along the line, has two straight dislocations of opposite sign. Each lies 20 Å from the nearest other, and the cell was strained to cancel its mean stress, except along the line. They were begun undissociated, and the cell is too small for widely split partials. The two cores are chemically unlike, and can carry opposite charges, which shifts each one's electrostatic potential. One dislocation takes the defect.", "method": "Plane-wave PAW DFT in our DFT code, at 0 K, with no vibrations or spin–orbit coupling. Every run has a cutoff of 330 eV (the middle of its fade, and below the program's default for many elements), with our DFT code's larger frozen core for As, and Gaussian smearing of 0.01 eV. r²SCAN relaxed the structures, at its own lattice. The values in HSE06 and a dielectric-dependent r²SCAN hybrid (12.1% exact exchange, which is 1/ε∞ in r²SCAN) are single points on those. Each supercell's energy follows our DFT code's search for lower electronic states, magnetic ones included. The reference is a perfect supercell of 576 atoms with the same length along the line. Forces are under 0.02 eV/Å, at the k-point (¼, ¼, ¼). Charged cells have Kumagai and Oba's correction, with r²SCAN's static permittivity (a mean of 10.3), and the two cells are aligned by the potential at the atoms farthest from the cores. A charge counts only where our own test finds its carriers bound to the defect, and not spread through the cell or along a core. A carrier that only a hybrid's own relaxation would trap is missed.", "search": "At the core the learned potential PET-MAD made 56 relaxations, from unlike sites and from random leaps. At each charge of the main search another learned potential relaxed 36 starts. DFT relaxed 28 structures: the lowest of those and some sites picked for their strain or bonding, and at other charges its own lowest and some with a bond opened. The perfect crystal was searched likewise, with 7 in DFT.", "known_errors": "This kind of calculation missed its small check against measurements. In Si, r²SCAN binds neutral O 44% and neutral B 90% more strongly than measured, and neutral Au 53% more weakly, though measurements average over sites. A weaker check of sites, mostly against images of nitride alloys, passed with 9 of 10: in eight cases in GaN, AlN and diamond (four from one experiment) r²SCAN puts the solute on the observed side of the core, as its size alone would, and in GaN it picks the dislocation that gathers more Al, but not the one that gathers more Mg. Binding energies in other hosts, and the charge levels, are unchecked. In 15 repeats, a cell with 1.8 times the atoms changed r²SCAN's binding by 0.025 eV (3%) on average, and by up to 0.08 eV (20%) for a charged dopant in GaAs. In 5, a longer line changed it by 0.016 eV (1%) on average. In 29 random cases, two searches from different seeds, one twice as wide and neither with exchanges of atoms, gave main values within 0.05 eV in 25. For a vacancy and an interstitial in SiC they differed by 0.6 and 0.7 eV (19 and 66%). In 6 cases the energy at some charge differed by over 0.1 eV, so the other charges and the levels are less sure. On 67 bindings in 14 semiconductors, r²SCAN in VASP differed by 0.024 eV (2%) on average, and at most by 0.18 eV (43%), for Cu in InP. That leaves out five in which VASP ended in another spin state, and those in which it gave no value. In 58 tests of r²SCAN, PBEsol and RPBE on small cells, these settings gave forces within 0.5% of those at 600 eV with the default cores.", "charge": {"at_the_core": 0, "in_the_perfect_crystal": -1}, "binding_energy_eV": {"r²SCAN": 1.69, "HSE06": 1.88, "dielectric-dependent r²SCAN hybrid": 1.76}, "agreement": "All find attraction. They span 0.19 eV, or 11% of their mean size.", "by_charge": {"+2": {"r²SCAN at the core": "changes the other dislocation's bonds, probably by passing carriers to it", "r²SCAN in the perfect crystal": "leaves holes in a band"}, "+1": {"r²SCAN at the core": "changes the other dislocation's bonds, probably by passing carriers to it", "r²SCAN in the perfect crystal": "4 As at 2.40–2.41 Å, 3.0 μB"}, "0": {"r²SCAN at the core": "3 As + 3 Al at 2.42–2.70 Å, 0.0 μB", "r²SCAN in the perfect crystal": "4 As at 2.37–2.43 Å, 2.0 μB", "binding_eV": {"r²SCAN": 2.18, "HSE06": 2.46}}, "−1": {"r²SCAN at the core": "2 As + 2 Al at 2.32–2.44 Å, 1.0 μB", "r²SCAN in the perfect crystal": "4 As at 2.40 Å, 1.0 μB", "binding_eV": {"r²SCAN": 1.77, "HSE06": 1.76}}, "−2": {"r²SCAN at the core": "2 As + 2 Al at 2.34–2.52 Å, 0.0 μB", "r²SCAN in the perfect crystal": "4 As at 2.38–2.39 Å, 0.0 μB", "binding_eV": {"r²SCAN": 1.79, "HSE06": 1.74}}}, "charge_levels": {"about": "Transitions between the charges that count, in eV above the perfect crystal's valence edge, so with no shallow, hydrogen-like ones. HSE06 has only the charges that r²SCAN makes stable, or nearly so, in or near its gap, at the core or in the crystal. The core's are given only within the window in which the clean core stays neutral, as judged by the clean array's bands and by opening or forming a bond to trap two carriers, with like trials of one.", "r²SCAN": {"crystal's_gap": 1.81, "in_the_perfect_crystal": {"+1/0": 0.06, "0/−1": 0.41, "−1/−2": 0.95}, "window": [0.4, 1.21], "at_the_core": {"0/−1": 0.83, "−1/−2": 0.93}, "binding_eV_with_the_Fermi_level_at_the_window's_ends": [2.18, 1.79]}, "HSE06": {"crystal's_gap": 2.09, "in_the_perfect_crystal": {"+1/0": 0.08, "0/−1": 0.47, "−1/−2": 1.05}, "window": [0.43, 1.48], "at_the_core": {"0/−2": 1.12}, "binding_eV_with_the_Fermi_level_at_the_window's_ends": [2.46, 1.74]}}, "by_place": {"about": "r²SCAN's binding at each unlike place that it relaxed, with the charge 0 there and in the perfect crystal.", "columns": ["x from the core's middle (Å)", "y", "the clean site's volume (% over the crystal's)", "nearest atoms", "binding (eV)"], "rows": [[0.4, 0.8, 18.6, "3 As + 3 Al at 2.42–2.70 Å, with 0 μB, for 2 in the crystal", 2.18], [-0.2, 0.9, 18.6, "2 As + 2 Al at 2.30–2.40 Å, with 0 μB, for 2 in the crystal", 2.17], [2.4, 0.9, 0.7, "3 As + 1 Al at 2.33–2.61 Å, with 0 μB, for 2 in the crystal", 1.83], [-1.5, 3.7, -6.5, "4 As + 1 Al at 2.40–2.70 Å, with 0 μB, for 2 in the crystal", 0.97], [-9.5, -9.4, 0.1, "4 As at 2.40 Å, with 0 μB, for 2 in the crystal", 0.08, "between the dislocations"]]}, "structures_in_r²SCAN": {"about": "Of the main states. Atoms are given in Å from the guest, with z along the line, and at the core y normal to {111}. The crystal's nearest neighbours are 2.46 Å apart. A Löwdin charge depends on its basis, and suits only a comparison of the two places.", "clean_core": {"period_ang": 4.02, "in_8.03_ang_of_line": {"rings_of_3_4_5_or_7_atoms": {"5": 2, "7": 6}, "atoms_without_their_four_usual_neighbours": {"Al bonded to 1 Al and 2 As": 2, "Al bonded to 1 Al and 3 As": 2}}, "shortest_and_longest_bonds_ang": {"Al–As": [2.38, 2.64], "Al–Al": [2.53, 2.53]}, "least_and_greatest_bond_angle_deg": [92, 141]}, "at_the_core": {"ang_from_the_core's_middle": 0.9, "side": "the extra half-plane's (compressed)", "clean_site's_Voronoi_volume_percent_over_the_crystal's": 18.6, "clean_site's_neighbours": {"Al": 1, "As": 2}, "electron's_potential_energy_at_the_clean_site_over_the_far_atoms'_eV": -0.04, "nearest_atoms": "3 As + 3 Al at 2.42–2.70 Å", "ang_off_its_site": 1.43, "host_atoms_that_moved_over_0.3_bonds": 0, "Lowdin_charge_e": 0.78, "moment_added_to_the_cell_muB": 0.0, "atoms": ["Cu 0.00 0.00 0.00", "As -0.81 2.26 0.32", "As -2.15 -0.96 0.93", "Al -0.76 0.32 -2.45", "Al 1.76 0.10 -1.98", "Al 1.80 0.19 1.99", "As 2.48 -1.06 0.01", "Al 1.31 3.33 0.18", "Al -3.70 -0.24 -0.97", "As 2.41 2.43 -1.81", "Al 1.92 -3.52 -0.28", "As 2.34 2.51 2.21", "Al -1.90 -3.39 1.32", "Al -1.99 3.24 -1.57", "As -2.60 -1.06 -3.03", "As -0.54 -4.17 -0.60", "Al -1.99 3.10 2.32"]}, "in_the_perfect_crystal": {"nearest_atoms": "4 As at 2.40 Å", "ang_off_its_site": 0.01, "host_atoms_that_moved_over_0.3_bonds": 0, "Lowdin_charge_e": 0.82, "moment_added_to_the_cell_muB": 1.0, "guest's_Hirshfeld_moment_muB": 0.3, "charge_correction_eV": 0.08, "atoms": ["Cu 0.00 0.00 0.00", "As -2.28 -0.75 0.05", "As 1.13 -0.84 1.94", "As 1.18 -0.75 -1.95", "As -0.03 2.40 -0.07", "Al 1.17 -3.19 -1.98", "Al -2.30 -3.19 0.03", "Al -1.15 3.24 1.94", "Al 2.27 3.24 -0.03", "Al 3.42 -0.03 1.99", "Al 0.02 -0.03 3.96", "Al -3.45 0.01 -1.95", "Al 0.03 0.01 -3.97", "Al 1.18 -3.26 2.04", "Al -3.50 -0.01 2.00", "Al 3.48 -0.01 -2.04", "Al -1.16 3.30 -2.02"]}}, "run_times": ["r²SCAN relaxation of the host alone in the dipole's cell, with a search for lower electronic states, in our DFT code (576 atoms): 31 s on one H100.", "a search of a defect's sites and shapes, with the learned potential PET-MAD, 2 runs (576 atoms): 185 to 379 s each on 16 vCPUs (AMD EPYC, AMD EPYC 9755).", "r²SCAN relaxation of the defect in the dipole's cell, with a search for lower electronic states, in our DFT code, 28 runs (576 atoms): 51 to 309 s each on one H100.", "relaxations with a learned potential, and not DFT, 10 runs (576 atoms): 3 to 10 s each on one shared H100.", "r²SCAN relaxation of the host after the guest has left, in the dipole's cell, with a search for lower electronic states, in our DFT code, 7 runs (576 atoms): 33 to 46 s each on one H100.", "HSE06 single point of the defect in the dipole's cell, with a search for lower electronic states, in our DFT code, 3 runs (576 atoms): 64 to 67 s each on one H100.", "HSE06 single point of the host alone in the dipole's cell, with a search for lower electronic states, in our DFT code (576 atoms): 49 s on one H100.", "r²SCAN relaxation of carriers that the clean core traps, in the dipole's cell, with a search for lower electronic states, in our DFT code, 6 runs (576 atoms): 59 to 169 s each on one H100.", "HSE06 single point of carriers that the clean core traps, in the dipole's cell, with a search for lower electronic states, in our DFT code, 3 runs (576 atoms): 52 to 53 s each on one H100.", "dielectric-dependent r²SCAN hybrid single point of the defect in the dipole's cell, with a search for lower electronic states, in our DFT code (576 atoms): 86 s on one H100.", "dielectric-dependent r²SCAN hybrid single point of the host alone in the dipole's cell, with a search for lower electronic states, in our DFT code (576 atoms): 70 s on one H100.", "r²SCAN relaxation of the host alone in the perfect supercell, with a search for lower electronic states, in our DFT code (576 atoms): 24 s on one H100.", "r²SCAN relaxation of the defect in the perfect supercell, with a search for lower electronic states, in our DFT code, 7 runs (576 atoms): 39 to 397 s each on one H100.", "HSE06 single point of the defect in the perfect supercell, with a search for lower electronic states, in our DFT code, 4 runs (576 atoms): 60 to 100 s each on one H100.", "HSE06 single point of the host alone in the perfect supercell, with a search for lower electronic states, in our DFT code (576 atoms): 50 s on one H100.", "dielectric-dependent r²SCAN hybrid single point of the defect in the perfect supercell, with a search for lower electronic states, in our DFT code (576 atoms): 118 s on one H100.", "dielectric-dependent r²SCAN hybrid single point of the host alone in the perfect supercell, with a search for lower electronic states, in our DFT code (576 atoms): 72 s on one H100."]}